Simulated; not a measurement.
{"formula": "RbY2AgSe4", "space_group": "Cmcm", "property": "effective masses", "method": {"name": "r²SCAN+rVV10 without spin–orbit coupling or phonons, as the bare bands' conductivity masses, averaged over each edge's carriers at 300 K", "program": "The DFT code and BoltzTraP2 26.3.1", "known_error": "In our tests against HSE06 with spin–orbit coupling, r²SCAN's mean masses were 8% off for the electrons of 12 semiconductors and 13% off for the holes of nine, which were mostly too light."}, "notes": ["A carrier's mass is the harmonic mean over directions.", "The distance to the next band is the least at one k-point, among the states within 0.1 eV of the edge.", "Coordinates of k are in the reciprocal axes of the conventional cell.", "The remaining notes are on the crystal's structure and ground state.", "r²SCAN+rVV10 puts Cu's and Ag's filled d levels too high, so such a compound's gap is typically 0.6 to 1.1 eV too narrow, and can close."], "values": {"electron_mass_mₑ": 0.78, "electron_masses_by_direction_mₑ": {"along a": 0.34, "along b": 1.3, "along c": 6.7}, "electron_density_of_states_mass_mₑ": 1.5, "effective_density_of_conduction_states_at_300_K_per_cm3": 4.5e+19, "conduction_bottom_at": "zone-boundary point k = (0, 1, 0)", "distance_to_the_next_conduction_band_eV": 0.0, "hole_mass_mₑ": 0.65, "hole_masses_by_direction_mₑ": {"along a": 0.31, "along c": 1.1, "along b": 2.1}, "hole_density_of_states_mass_mₑ": 0.81, "effective_density_of_valence_states_at_300_K_per_cm3": 1.8e+19, "valence_top_at": "Γ", "distance_to_the_next_valence_band_eV": 0.08}, "structure": {"cell": {"a": 4.195, "b": 14.08, "c": 14.696}, "sites": [["Rb", "4c", 0, 0.1195, 0.25], ["Ag", "4c", 0, 0.8371, 0.25], ["Y", "8f", 0, 0.3683, 0.0663], ["Se", "4a", 0, 0, 0], ["Se", "4c", 0, 0.4436, 0.25], ["Se", "8f", 0, 0.2645, 0.6022]], "relaxed_in": "r²SCAN+rVV10", "starting_structure": "a calculated one from the Alexandria database"}, "ground_state": {"method": "r²SCAN+rVV10", "program": "dft", "energy_above_hull_meV_per_atom": 19, "magnetic_order": "none"}, "run_times": {"this_property": ["r²SCAN+rVV10 single point with band energies, 6 runs (16 atoms, 24 k-points): from 19 s (bands at 40 k-points) to 55 s (bands at 320 k-points) on 16 vCPUs (Intel Xeon), summing to 4.0 min.", "BoltzTraP2, band interpolation and Boltzmann transport (16 atoms, 6 bands, 529 irreducible k-points): 16 s on 4 vCPUs (AMD EPYC).", "Together these used 65 vCPU-minutes."]}}